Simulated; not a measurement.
{"formula": "Ti4VIr3", "space_group": "I4/mmm", "property": "magnetic moments under pressure", "method": {"name": "r²SCAN, from cells of slightly less and more volume with the shape and atoms relaxed, at 0 K", "program": "dft", "known_error": "In our tests of r²SCAN on three strongly magnetic metals, the net moment's fall with pressure was within 12% of the measured one in two of them, but three times too small in YFe₂, and in 29 crystals whose d ln m/d ln V was 1 or more, another meta-GGA found no magnetic order in half, and typically differed by a factor of two in the rest."}, "notes": ["The values leave out spin–orbit coupling."], "caution": "The crystal's structure or ground state is in some doubt; see the notes after the results.", "values": {"log_moment_slope_with_log_volume": 22.3, "hydrostatic_bulk_modulus_GPa": 217}, "structure": {"cell": {"a": 4.358, "c": 12.356}, "sites": [["Ti", "8g", 0, 0.5, 0.1217], ["V", "2a", 0, 0, 0], ["Ir", "2b", 0, 0, 0.5], ["Ir", "4e", 0, 0, 0.2507]], "relaxed_in": "r²SCAN", "starting_structure": "a guess, made by putting other elements into another crystal's structure, and relaxing or resizing it with learned potentials"}, "ground_state": {"method": "r²SCAN", "program": "dft", "energy_above_hull_meV_per_atom": 4, "magnetic_order": "antiferromagnetic", "kind_of_order_is_decided_in_this_method": false}, "notes_on_the_results": {"notes": ["With 2% less and more volume (steps of 0.02 in ln V), and the shape and atoms relaxed, in the same magnetic order, the pressure changes by +4.54 and −4.12 GPa, which is a bulk modulus of 217 GPa. Each 1% of volume changes a by 0.36% and c by 0.28%.", "The integral of the spin density's size, which is 0.10 μB per atom, changes by −47.43% when squeezed and by +41.68% when stretched, so d ln m/d ln V is 22.28.", "The remaining notes are on the crystal's structure and ground state.", "The magnetic order is undecided, since the lowest states are too close to rank with confidence. DFT often gives a metal weak moments that the real one lacks, so this one's may not be real."]}, "run_times": {"this_property": ["r²SCAN relaxation in a fixed cell, 9 runs (16 atoms, 384 k-points, spin-polarised): from 22 s (2 steps) to 66 s (3 steps) on 16 vCPUs (AMD EPYC), summing to 6.8 min."]}}